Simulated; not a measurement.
{"formula": "Nb2Fe2BiSb", "space_group": "Pm", "property": "Bader charges", "method": {"name": "r²SCAN, with Bader's analysis of the density", "program": "our DFT code", "known_error": "In our tests on over 100 crystals, our DFT code's and VASP's mean charges of an element differed by 0.01 e in the median, and by about 0.3 e at most, in perchlorates, where our DFT code's match a calculation with all the electrons."}, "notes": ["Sites are numbered by element in the order of the structure's list, and are given only where an element's atoms differ by 0.05 e or more.", "A Bader charge is not an oxidation state: in a salt it's usually smaller, and in an alloy it also counts how the atoms share the space.", "Our own script averages the atoms' charges, and gives any maximum of the density on a bond between two like atoms of a non-metal or metalloid to those atoms.", "The values leave out spin–orbit coupling.", "The remaining notes are on the crystal's structure and ground state.", "r²SCAN puts the magnetic metals Cr, Fe and Co too low in energy beside many of their compounds, so one that has been made can seem unstable, most of all where that element is among its competing phases."], "caution": "The crystal's structure or ground state is in some doubt; see the notes after the results.", "structure": {"cell": {"a": 10.367, "b": 4.228, "c": 10.384, "beta": 109.52}, "sites": [["Nb", "1a", 0, 0, 0], ["Nb", "1a", 0.2452, 0, 0.7509], ["Nb", "1a", 0.4967, 0, 0.5037], ["Nb", "1a", 0.7462, 0, 0.2579], ["Nb", "1b", 0.1218, 0.5, 0.384], ["Nb", "1b", 0.3713, 0.5, 0.1277], ["Nb", "1b", 0.6201, 0.5, 0.876], ["Nb", "1b", 0.8742, 0.5, 0.6261], ["Fe", "1a", 0.0009, 0, 0.7515], ["Fe", "1a", 0.2442, 0, 0.5066], ["Fe", "1a", 0.5013, 0, 0.2576], ["Fe", "1a", 0.7464, 0, 0.0021], ["Fe", "1b", 0.124, 0.5, 0.1226], ["Fe", "1b", 0.3686, 0.5, 0.8741], ["Fe", "1b", 0.6169, 0.5, 0.624], ["Fe", "1b", 0.8726, 0.5, 0.3848], ["Bi", "1a", 0.2465, 0, 0.2547], ["Bi", "1a", 0.4966, 0, 0.0032], ["Bi", "1a", 0.7477, 0, 0.752], ["Bi", "1b", 0.8732, 0.5, 0.1294], ["Sb", "1a", 0.9965, 0, 0.5037], ["Sb", "1b", 0.1227, 0.5, 0.876], ["Sb", "1b", 0.3714, 0.5, 0.6283], ["Sb", "1b", 0.6211, 0.5, 0.3794]], "relaxed_in": "r²SCAN", "starting_structure": "a calculated one from the Open Quantum Materials Database"}, "values": {"mean_charges_e": {"Nb": 1.04, "Fe": -0.66, "Bi": -0.37, "Sb": -0.39}, "charges_of_unlike_sites_e": {"Nb1": 1.03, "Nb2": 1.08, "Nb3": 1.06, "Nb4": 1.04, "Nb5": 1.03, "Nb6": 1.02, "Nb7": 1.01, "Nb8": 1.05}, "mean_basin_volumes_Å3": {"Nb": 15.7, "Fe": 14.3, "Bi": 24.3, "Sb": 22.9}}, "ground_state": {"method": "r²SCAN", "program": "our DFT code", "energy_above_hull_meV_per_atom": 141, "magnetic_order": "none"}, "notes_on_the_results": {"notes": ["The remaining notes are on the crystal's structure and ground state.", "Without spin–orbit coupling, a narrow gap in r²SCAN of a compound of Sb, Te, Hg or Tl can be too wide as well as too narrow."]}, "run_times": {"this_property": ["Our DFT code, r²SCAN single point with Bader charges (24 atoms, 100 k-points): 82 s on 16 vCPUs (Intel Xeon)."]}}